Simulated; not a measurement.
{"series": "A free film of a compound in the phase monoclinic (P2₁/c) with (-101) faces, 8 layers of cations thick, at its crystal's own lattice, with 1 × (O replaced by 2 Cl) on each face of the cell", "what_changes": "the compound", "about": "These values are gathered from the members' own records, and the series may have further members that aren't given here. A pair of members is compared in the methods that have both. The methods disagree on it if two put it in opposite orders, each by more than any stated margin, and it's otherwise too close to tell if one is within that margin. Signs are counted likewise. A percentage is null where the mean size is within the margin. Agreement between methods doesn't show that they're right.", "quantities": [{"quantity": "the mean surface energy of its two faces, against free HCl and H2O at 0 K, in J/m²", "methods_and_checks": ["Single points, in VASP unless another code is named, on r²SCAN+rVV10 structures that the learned potential PET-MAD searched, at 0 K with static nuclei. One-shot HSE06 is HSE06's energy and levels on r²SCAN+rVV10's orbitals, without self-consistency. It hasn't been checked against measurements. A search with twice the effort, from another seed, found a lower form, by over 0.02 J/m², in 3 of 34 films with an ending or moved ions that keep their phase. The largest gain was 0.09 J/m², or 8% of their mean surface energy. The records give the forms so found, but a film with no such start may have missed as much."], "members": [{"member": "HfO2", "r²SCAN+rVV10": 0.753, "r²SCAN": 0.586, "PBEsol": 0.534, "LDA": 0.669, "one-shot HSE06": 0.453}, {"member": "ZrO2", "r²SCAN+rVV10": 0.629, "r²SCAN": 0.476, "PBEsol": 0.451, "LDA": 0.585, "one-shot HSE06": 0.377}, {"member": "Hf0.5Zr0.5O2", "note": "The bare film that its change counts from lies on another cut of the crystal, so that change includes rearranging the film from one cut to the other.", "r²SCAN+rVV10": 0.682, "r²SCAN": 0.521, "PBEsol": 0.488, "LDA": 0.624, "one-shot HSE06": 0.405}], "agreement": {"margin": 0.02, "all methods": {"on_each_member's_sign": {"agree": 3, "disagree": 0}, "on_each_pair's_order": {"agree": 3, "disagree": 0}}, "r²SCAN against r²SCAN+rVV10": {"on_each_member's_sign": {"agree": 3, "disagree": 0}, "on_each_pair's_order": {"agree": 3, "disagree": 0}, "mean_difference": -0.16, "mean_absolute_difference_as_percent_of_the_mean_size": 23.3, "mean_absolute_difference_in_changes_between_members_as_percent_of_their_mean_size": 11.3}, "PBEsol against r²SCAN+rVV10": {"on_each_member's_sign": {"agree": 3, "disagree": 0}, "on_each_pair's_order": {"agree": 3, "disagree": 0}, "mean_difference": -0.197, "mean_absolute_difference_as_percent_of_the_mean_size": 28.6, "mean_absolute_difference_in_changes_between_members_as_percent_of_their_mean_size": 33.1}, "LDA against r²SCAN+rVV10": {"on_each_member's_sign": {"agree": 3, "disagree": 0}, "on_each_pair's_order": {"agree": 3, "disagree": 0}, "mean_difference": -0.062, "mean_absolute_difference_as_percent_of_the_mean_size": 9.0, "mean_absolute_difference_in_changes_between_members_as_percent_of_their_mean_size": 32.3}, "one-shot HSE06 against r²SCAN+rVV10": {"on_each_member's_sign": {"agree": 3, "disagree": 0}, "on_each_pair's_order": {"agree": 3, "disagree": 0}, "mean_difference": -0.276, "mean_absolute_difference_as_percent_of_the_mean_size": 40.2, "mean_absolute_difference_in_changes_between_members_as_percent_of_their_mean_size": 38.7}}}, {"quantity": "the film's energy over the compound's usual crystal, against free HCl and H2O at 0 K, in meV per cation", "methods_and_checks": ["Single points, in VASP unless another code is named, on r²SCAN+rVV10 structures that the learned potential PET-MAD searched, at 0 K with static nuclei. One-shot HSE06 is HSE06's energy and levels on r²SCAN+rVV10's orbitals, without self-consistency. It hasn't been checked against measurements. A search with twice the effort, from another seed, found a lower form, by over 0.02 J/m², in 3 of 34 films with an ending or moved ions that keep their phase. The largest gain was 0.09 J/m², or 8% of their mean surface energy. The records give the forms so found, but a film with no such start may have missed as much."], "members": [{"member": "HfO2", "r²SCAN+rVV10": 203.8, "r²SCAN": 158.6, "PBEsol": 144.6, "LDA": 180.9, "one-shot HSE06": 122.6}, {"member": "ZrO2", "r²SCAN+rVV10": 173.7, "r²SCAN": 131.5, "PBEsol": 124.4, "LDA": 161.4, "one-shot HSE06": 103.9}, {"member": "Hf0.5Zr0.5O2", "note": "The bare film that its change counts from lies on another cut of the crystal, so that change includes rearranging the film from one cut to the other.", "r²SCAN+rVV10": 186.5, "r²SCAN": 142.4, "PBEsol": 133.3, "LDA": 170.6, "one-shot HSE06": 110.7}], "agreement": {"margin": 3.0, "all methods": {"on_each_member's_sign": {"agree": 3, "disagree": 0}, "on_each_pair's_order": {"agree": 3, "disagree": 0}}, "r²SCAN against r²SCAN+rVV10": {"on_each_member's_sign": {"agree": 3, "disagree": 0}, "on_each_pair's_order": {"agree": 3, "disagree": 0}, "mean_difference": -43.8, "mean_absolute_difference_as_percent_of_the_mean_size": 23.3, "mean_absolute_difference_in_changes_between_members_as_percent_of_their_mean_size": 10.0}, "PBEsol against r²SCAN+rVV10": {"on_each_member's_sign": {"agree": 3, "disagree": 0}, "on_each_pair's_order": {"agree": 3, "disagree": 0}, "mean_difference": -53.9, "mean_absolute_difference_as_percent_of_the_mean_size": 28.7, "mean_absolute_difference_in_changes_between_members_as_percent_of_their_mean_size": 32.9}, "LDA against r²SCAN+rVV10": {"on_each_member's_sign": {"agree": 3, "disagree": 0}, "on_each_pair's_order": {"agree": 3, "disagree": 0}, "mean_difference": -17.0, "mean_absolute_difference_as_percent_of_the_mean_size": 9.1, "mean_absolute_difference_in_changes_between_members_as_percent_of_their_mean_size": 35.2}, "one-shot HSE06 against r²SCAN+rVV10": {"on_each_member's_sign": {"agree": 3, "disagree": 0}, "on_each_pair's_order": {"agree": 3, "disagree": 0}, "mean_difference": -75.6, "mean_absolute_difference_as_percent_of_the_mean_size": 40.2, "mean_absolute_difference_in_changes_between_members_as_percent_of_their_mean_size": 37.9}}}, {"quantity": "the film's gap, in eV", "methods_and_checks": ["Single points, in VASP unless another code is named, on r²SCAN+rVV10 structures that the learned potential PET-MAD searched, at 0 K with static nuclei. One-shot HSE06 is HSE06's energy and levels on r²SCAN+rVV10's orbitals, without self-consistency. The crystals' ionisation energies in HSE06, one-shot or self-consistent, against 9 from photoemission on oxides and GaN: 7% off on average (our mark is 10%), and 3 are too large in size; the changes between them are 71% off (mark 50%), and 24 of 27 go the right way. This missed our marks. A search with twice the effort, from another seed, found a lower form, by over 0.02 J/m², in 3 of 34 films with an ending or moved ions that keep their phase. The largest gain was 0.09 J/m², or 8% of their mean surface energy. The records give the forms so found, but a film with no such start may have missed as much. One-shot gaps are wider than self-consistent ones by 10% in TiO2, 32% in CeO2, and within 5% of them in our other compounds that had both."], "members": [{"member": "HfO2", "r²SCAN+rVV10": 4.12, "one-shot HSE06": 5.25}, {"member": "ZrO2", "r²SCAN+rVV10": 3.72, "one-shot HSE06": 4.83}, {"member": "Hf0.5Zr0.5O2", "note": "The bare film that its change counts from lies on another cut of the crystal, so that change includes rearranging the film from one cut to the other.", "r²SCAN+rVV10": 3.84, "one-shot HSE06": 4.96}], "agreement": {"margin": 0.05, "one-shot HSE06 against r²SCAN+rVV10": {"on_each_member's_sign": {"agree": 3, "disagree": 0}, "on_each_pair's_order": {"agree": 3, "disagree": 0}, "mean_difference": 1.12, "mean_absolute_difference_as_percent_of_the_mean_size": 28.8, "mean_absolute_difference_in_changes_between_members_as_percent_of_their_mean_size": 5.0}}}, {"quantity": "the crystal's ionisation energy through the film's faces, as their mean, in eV", "methods_and_checks": ["Single points, in VASP unless another code is named, on r²SCAN+rVV10 structures that the learned potential PET-MAD searched, at 0 K with static nuclei. One-shot HSE06 is HSE06's energy and levels on r²SCAN+rVV10's orbitals, without self-consistency. The crystals' ionisation energies in HSE06, one-shot or self-consistent, against 9 from photoemission on oxides and GaN: 7% off on average (our mark is 10%), and 3 are too large in size; the changes between them are 71% off (mark 50%), and 24 of 27 go the right way. This missed our marks. A search with twice the effort, from another seed, found a lower form, by over 0.02 J/m², in 3 of 34 films with an ending or moved ions that keep their phase. The largest gain was 0.09 J/m², or 8% of their mean surface energy. The records give the forms so found, but a film with no such start may have missed as much. One-shot gaps are wider than self-consistent ones by 10% in TiO2, 32% in CeO2, and within 5% of them in our other compounds that had both."], "members": [{"member": "HfO2", "r²SCAN+rVV10": 8.98, "one-shot HSE06": 9.72}, {"member": "ZrO2", "r²SCAN+rVV10": 9.0, "one-shot HSE06": 9.73}, {"member": "Hf0.5Zr0.5O2", "note": "The bare film that its change counts from lies on another cut of the crystal, so that change includes rearranging the film from one cut to the other.", "r²SCAN+rVV10": 8.99, "one-shot HSE06": 9.72}], "agreement": {"margin": 0.05, "one-shot HSE06 against r²SCAN+rVV10": {"on_each_member's_sign": {"agree": 3, "disagree": 0}, "on_each_pair's_order": {"agree": 0, "disagree": 0, "too_close_to_tell": 3}, "mean_difference": 0.733, "mean_absolute_difference_as_percent_of_the_mean_size": 8.2, "mean_absolute_difference_in_changes_between_members_as_percent_of_their_mean_size": null}}}, {"quantity": "the energy of the change from the bare film, against free HCl and H2O at 0 K, in eV for each (O replaced by 2 Cl)", "methods_and_checks": ["Single points, in VASP unless another code is named, on r²SCAN+rVV10 structures that the learned potential PET-MAD searched, at 0 K with static nuclei. One-shot HSE06 is HSE06's energy and levels on r²SCAN+rVV10's orbitals, without self-consistency. It hasn't been checked against measurements. A search with twice the effort, from another seed, found a lower form, by over 0.02 J/m², in 3 of 34 films with an ending or moved ions that keep their phase. The largest gain was 0.09 J/m², or 8% of their mean surface energy. The records give the forms so found, but a film with no such start may have missed as much."], "members": [{"member": "HfO2", "r²SCAN+rVV10": -2.375, "r²SCAN": -2.229, "PBEsol": -2.081, "LDA": -2.262, "one-shot HSE06": -2.207}, {"member": "ZrO2", "r²SCAN+rVV10": -2.263, "r²SCAN": -2.184, "PBEsol": -1.967, "LDA": -2.058, "one-shot HSE06": -2.188}, {"member": "Hf0.5Zr0.5O2", "note": "The bare film that its change counts from lies on another cut of the crystal, so that change includes rearranging the film from one cut to the other.", "r²SCAN+rVV10": -2.283, "r²SCAN": -2.202, "PBEsol": -2.001, "LDA": -2.086, "one-shot HSE06": -2.207}], "agreement": {"margin": 0.03, "all methods": {"on_each_member's_sign": {"agree": 3, "disagree": 0}, "on_each_pair's_order": {"agree": 0, "disagree": 0, "too_close_to_tell": 3}}, "r²SCAN against r²SCAN+rVV10": {"on_each_member's_sign": {"agree": 3, "disagree": 0}, "on_each_pair's_order": {"agree": 1, "disagree": 0, "too_close_to_tell": 2}, "mean_difference": 0.102, "mean_absolute_difference_as_percent_of_the_mean_size": 4.4, "mean_absolute_difference_in_changes_between_members_as_percent_of_their_mean_size": 59.8}, "PBEsol against r²SCAN+rVV10": {"on_each_member's_sign": {"agree": 3, "disagree": 0}, "on_each_pair's_order": {"agree": 2, "disagree": 0, "too_close_to_tell": 1}, "mean_difference": 0.291, "mean_absolute_difference_as_percent_of_the_mean_size": 12.6, "mean_absolute_difference_in_changes_between_members_as_percent_of_their_mean_size": 12.5}, "LDA against r²SCAN+rVV10": {"on_each_member's_sign": {"agree": 3, "disagree": 0}, "on_each_pair's_order": {"agree": 2, "disagree": 0, "too_close_to_tell": 1}, "mean_difference": 0.172, "mean_absolute_difference_as_percent_of_the_mean_size": 7.4, "mean_absolute_difference_in_changes_between_members_as_percent_of_their_mean_size": 82.1}, "one-shot HSE06 against r²SCAN+rVV10": {"on_each_member's_sign": {"agree": 3, "disagree": 0}, "on_each_pair's_order": {"agree": 0, "disagree": 0, "too_close_to_tell": 3}, "mean_difference": 0.106, "mean_absolute_difference_as_percent_of_the_mean_size": 4.6, "mean_absolute_difference_in_changes_between_members_as_percent_of_their_mean_size": 83.0}}}, {"quantity": "the mean surface stress, in N/m", "methods_and_checks": ["Single points, in VASP unless another code is named, on r²SCAN+rVV10 structures that the learned potential PET-MAD searched, at 0 K with static nuclei. One-shot HSE06 is HSE06's energy and levels on r²SCAN+rVV10's orbitals, without self-consistency. It hasn't been checked against measurements. A search with twice the effort, from another seed, found a lower form, by over 0.02 J/m², in 3 of 34 films with an ending or moved ions that keep their phase. The largest gain was 0.09 J/m², or 8% of their mean surface energy. The records give the forms so found, but a film with no such start may have missed as much."], "members": [{"member": "HfO2", "r²SCAN+rVV10": 0.91}, {"member": "ZrO2", "r²SCAN+rVV10": 1.05}, {"member": "Hf0.5Zr0.5O2", "note": "The bare film that its change counts from lies on another cut of the crystal, so that change includes rearranging the film from one cut to the other.", "r²SCAN+rVV10": 1.05}]}]}